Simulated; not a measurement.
{"formula": "La2FeNiGe4", "space_group": "Amm2", "property": "magnetic ground state among collinear orders", "method": {"name": "r²SCAN", "program": "dft", "known_error": "On metals of V to Ni other than oxides and halides in our tests, it told rightly whether a magnet has a net moment or is an antiferromagnet in 82 of 96, made strong magnets' net moments 14% too large on average, and gave moments to 13 of 22 that have no magnetic order. Its competing phases and elements may have used any of our builds. Put on one zero, their energies agreed within 0.13 meV per atom in nine of ten, but about one magnetic run in fifty ended in another state."}, "notes": ["The moments are spins alone, and a site's is that within a sphere whose radius is about 0.4 of its atom's shortest bond.", "A label such as Ge1 counts that element's sites, in the structure's order.", "r²SCAN puts the magnetic metals Cr, Fe and Co too low in energy beside many of their compounds, so one that has been made can seem unstable, most of all where that element is among its competing phases.", "Plain r²SCAN's moments in the antiferromagnetic metals that we tested were about right where the measured ones are large, but 1 to 2 μB too high where those are about 2 μB or less. Plain r²SCAN also gives moments, small or large, to many metals that have no magnetic order."], "caution": "Some of these results are doubtful; see the notes after them.", "structure": {"cell": {"a": 4.264, "b": 4.407, "c": 16.881}, "sites": [["La", "2a", 0, 0, 0], ["La", "2b", 0.5, 0, 0.2143], ["Fe", "2a", 0, 0, 0.7911], ["Ni", "2b", 0.5, 0, 0.4234], ["Ge", "2a", 0, 0, 0.3585], ["Ge", "2a", 0, 0, 0.6498], ["Ge", "2b", 0.5, 0, 0.5622], ["Ge", "2b", 0.5, 0, 0.8597]], "relaxed_in": "r²SCAN", "starting_structure": "a calculated one from the Open Quantum Materials Database"}, "values": {"magnetic_order": "antiferromagnetic", "kind_of_order_is_decided_in_this_method": true, "net_moment_μB_per_formula_unit": 0.0, "site_moments_μB": {"Fe": [2.42, -2.42], "Ge1": [0.03, -0.03]}, "list_of_orders": [{"order": "the ground state's order (spins opposed in all of the Fe–Fe pairs at 4.26 Å, none at 4.42 Å and none at 8.74 Å)", "energy_meV_per_magnetic_atom": -83}, {"order": "spins opposed in all of the Fe–Fe pairs at 4.26 Å, none at 4.42 Å and half at 8.74 Å", "energy_meV_per_magnetic_atom": -80}, {"order": "spins opposed in all of the Fe–Fe pairs at 4.26 Å, none at 4.42 Å and all at 8.74 Å", "energy_meV_per_magnetic_atom": -73}, {"order": "spins opposed in all of the Fe–Fe pairs at 4.26 Å, all at 4.42 Å and half at 8.74 Å", "energy_meV_per_magnetic_atom": -28}, {"order": "parallel spins", "energy_meV_per_magnetic_atom": 0}]}, "ground_state": {"method": "r²SCAN", "program": "dft", "energy_above_hull_meV_per_atom": 34}, "notes_on_the_results": {"notes": ["By their coarse meshes of k-points, the list's energies can be several meV off.", "Spins are opposed in all of the Fe–Fe pairs at 4.26 Å and in none at 4.41 Å. The spins form alternating (100) layers, 4.3 Å apart.", "This is the lowest state found from eight collinear starts. The list's distances and energies, per Fe, are from rougher runs with fewer k-points, on the structure relaxed from parallel spins. With the two compared states relaxed and with the full k-points, this state lies 88 meV per Fe below parallel spins. The list leaves out further states, from −16.0 up."]}}